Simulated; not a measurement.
{"formula": "Y3Al5O12", "space_group": "Ia-3d", "property": "the optical frequencies, with the atoms that move in each", "method": {"name": "lattice dynamics at Γ, starting from the crystal as relaxed in RPBE", "program": "our DFT code", "run_in": "RPBE", "as_run": ["Our DFT code calculated the vibrations at Γ by perturbation theory in RPBE, for the relaxed crystal."], "in_general": "The harmonic frequencies at the zone centre of the primitive cell are calculated in the ground state's own method and magnetic order, for a metal or an insulator. They leave out the longitudinal shift, anharmonicity and the rest of the zone, so they can't show that a crystal is stable. Against 15 or more crystals' measurements, r²SCAN's and HSE06's highest frequency was typically 2 or 3% off, more if soft. Our DFT code gives the force constants, or VASP the forces on displaced atoms, from which our own scripts take them. The scripts impose the crystal's symmetry and the acoustic sum rule, and find the modes."}, "notes": ["Our DFT code calculated the vibrations at Γ by perturbation theory in RPBE, for the relaxed crystal."], "structure": {"cell": {"a": 12.21}, "sites": [["Y", "24c", 0.125, 0, 0.25], ["Al", "16a", 0, 0, 0], ["Al", "24d", 0.375, 0, 0.25], ["O", "96h", 0.03, 0.0498, 0.6494]], "relaxed_in": "RPBE", "starting_structure": "a measured one from the Crystallography Open Database"}, "values": {"lowest_optical_vibration_at_Γ_in_cm⁻¹": 105, "highest_vibration_at_Γ_without_the_longitudinal_shift_in_cm⁻¹": 814}, "notes_on_the_results": {"notes": ["Optical vibrations at Γ in cm⁻¹, each with the element that has the largest share of its kinetic energy: 105 (×3, 85% Y), 116 (×3, 93% Y), 118 (×3, 93% Y), 125 (×3, 94% Y), 128 (×3, 93% Y), 139 (×3, 56% Y), 150 (×2, 70% Y), 152 (49% Y), 164 (79% Y), 164 (×3, 42% Y), 170 (×3, 79% Y), 188 (×3, 61% Y), 193 (×3, 39% O), 200 (×3, 39% O), 200 (×2, 65% Y), 203 (×3, 47% Al), 218 (×3, 46% O), 236 (×2, 42% Al), 237 (×3, 55% Y), 239 (59% O), 239 (×3, 60% O), 261 (×3, 60% Al), 261 (×3, 60% O), 263 (×3, 66% O), 266 (×3, 78% O), 273 (×3, 83% O), 282 (×3, 67% O), 284 (×2, 100% O), 296 (55% O), 298 (88% O), 301 (×3, 47% Al), 307 (×2, 77% O), 308 (×3, 61% O), 314 (×2, 52% Al), 323 (×3, 60% O), 333 (100% O), 337 (×2, 88% O), 340 (×3, 86% O), 341 (×3, 62% O), 346 (×3, 54% O), 346 (×3, 75% O), 357 (×3, 93% O), 358 (×3, 80% O), 360 (86% O), 365 (×3, 54% O), 368 (×2, 83% O), 375 (53% O), 377 (×3, 93% O), 386 (×3, 76% O), 400 (×3, 55% O), 400 (×2, 67% O), 400 (66% O), 400 (×3, 60% O), 408 (58% O), 411 (×3, 69% O), 415 (×2, 52% Al), 418 (×3, 91% O), 419 (×3, 73% Al), 434 (×3, 65% Al), 434 (82% Al), 439 (×3, 73% O), 439 (×3, 92% O), 478 (×3, 51% Al), 480 (×3, 90% O), 485 (65% O), 490 (×2, 92% O), 492 (×2, 84% O), 501 (×3, 93% O), 501 (×2, 78% O), 510 (×3, 96% O), 526 (100% O), 530 (×3, 65% O), 534 (×3, 76% O), 540 (×3, 72% O), 561 (×3, 82% O), 575 (×2, 77% O), 603 (76% O), 633 (×3, 65% O), 646 (×3, 65% O), 646 (×3, 64% O), 652 (×3, 71% O), 670 (×2, 100% O), 673 (×3, 59% O), 676 (×3, 64% O), 683 (×3, 91% O), 704 (×3, 69% O), 705 (×2, 56% O), 708 (×2, 53% O), 710 (×2, 86% O), 713 (99% O), 734 (×3, 83% O), 737 (100% O), 739 (×3, 65% O), 743 (×3, 79% O), 794 (68% O), 807 (×3, 67% O), 814 (58% O). In a polar crystal these are the transverse frequencies.", "Each element's frequency in cm⁻¹, if one of its atoms moved in every primitive cell, all in step, with the other atoms held, as a root mean square over sites and directions: Y 197, Al 459 and O 482. The root mean square of all the frequencies at Γ, with the three acoustic ones as zero, is 445 cm⁻¹."]}, "run_times": {"this_calculation": ["Our DFT code, RPBE DFPT Γ-point phonons with their ground state (80 atoms, 3×3×3 k-mesh): 1.8 min on 16 vCPUs (AMD EPYC)."]}}